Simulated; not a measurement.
{"formula": "HfTi4Zn5", "space_group": "P4/mmm", "property": "relaxed structure and formation energy", "method": {"name": "r²SCAN", "program": "dft", "known_error": "On alloys and other crystals with few anions or none in our tests, it missed measured formation enthalpies by 0.05 eV per atom and volumes by 1.5% on average. Its competing phases and elements may have used any of our builds. Put on one zero, their energies agreed within 0.13 meV per atom in nine of ten, but about one magnetic run in fifty ended in another state."}, "notes": ["A learned potential took the relaxation's first steps, and DFT finished it. No distortion of lower symmetry was looked for, except any that an order of spins or orbitals brings, so the crystal may be unstable against one.", "The values with spin–orbit coupling rest on a further run, with no atom moved and the spins started along c. All the others leave it out.", "The hull is built from a list of measured and predicted phases of these elements, in the same method. Most of those were relaxed by a learned potential and then loosely by DFT, which in a few left the potential's cell as it was.", "In our tests the cohesive energies of 22 transition metals missed by 0.4 eV per atom on average, and a compound carries its elements' errors in proportion.", "The states at the Fermi level are averaged over about 0.1 eV.", "A label such as Ti1 counts that element's sites, in the structure's order.", "The formation energy is relative to hcp Hf, ω-Ti (lower in r²SCAN than its usual form) and hcp Zn.", "Our list of phases has no other structure of this formula, so none was compared."], "caution": "Some of these results are doubtful; see the notes after them.", "values": {"formation_energy_eV_per_atom": -0.228, "energy_above_hull_meV_per_atom": 32, "cohesive_energy_eV_per_atom": 3.47, "band_gap_eV": 0.0, "states_at_fermi_level_per_eV_per_atom": 0.25, "unenhanced_sommerfeld_coefficient_mJ_per_K2_per_mol_of_atoms": 0.58, "density_g_per_cm3": 7.37, "volume_Å3_per_atom": 15.71, "magnetic_order": "antiferromagnetic", "kind_of_order_is_decided_in_this_method": false, "net_moment_μB_per_formula_unit": 0.0, "formation_energy_with_spin_orbit_eV_per_atom": -0.228, "band_gap_with_spin_orbit_eV": 0.0, "states_at_fermi_level_with_spin_orbit_per_eV_per_atom": 0.25, "dimensions_of_bonding": 3, "is_polar": false, "nearest_neighbours_Å": {"Ti–Zn": 2.7, "Hf–Zn": 2.84}, "neighbours": {"Hf": "8 Zn at 2.84 Å, 4 Hf at 3.16 Å and 2 Ti at 3.26 Å", "Ti1": "8 Zn (4 at 2.70 and 4 at 2.71 Å), 5 Ti (1 at 3.06 and 4 at 3.16 Å) and 1 Hf at 3.26 Å", "Ti2": "8 Zn at 2.71 Å and 6 Ti (1 at 3.06, 1 at 3.07 and 4 at 3.16 Å)", "Zn1": "8 Ti at 2.71 Å and 6 Zn (2 at 3.07 and 4 at 3.16 Å)", "Zn2": "4 Ti at 2.70 Å, 4 Hf at 2.84 Å and 5 Zn (1 at 3.04 and 4 at 3.16 Å)", "Zn3": "8 Ti at 2.71 Å and 6 Zn (1 at 3.04, 1 at 3.07 and 4 at 3.16 Å)"}, "lowest_mixture_of_other_formulas": [{"formula": "TiZn", "space_group": "P4/mmm", "share_of_atoms": 0.8, "formation_energy_eV_per_atom": -0.263, "structure_is_by_analogy": true}, {"formula": "Hf6Zn7", "space_group": "R-3m", "share_of_atoms": 0.163, "formation_energy_eV_per_atom": -0.256, "structure_is_from": "OQMD"}, {"formula": "Hf2Zn", "space_group": "I4/mmm", "share_of_atoms": 0.037, "formation_energy_eV_per_atom": -0.202, "structure_is_from": "the Materials Project"}], "energy_above_that_mixture_meV_per_atom": 32}, "structure": {"cell": {"a": 3.161, "c": 15.721}, "sites": [["Hf", "1a", 0, 0, 0], ["Ti", "2g", 0, 0, 0.2076], ["Ti", "2g", 0, 0, 0.4024], ["Zn", "1d", 0.5, 0.5, 0.5], ["Zn", "2h", 0.5, 0.5, 0.1114], ["Zn", "2h", 0.5, 0.5, 0.305]], "relaxed_in": "r²SCAN", "before_relaxation": {"source": "a calculated one from the Alexandria database", "space_group": "P4/mmm", "cell": {"a": 3.18, "c": 15.849}, "sites": [["Hf", "1a", 0, 0, 0], ["Ti", "2g", 0, 0, 0.2074], ["Ti", "2g", 0, 0, 0.4024], ["Zn", "1d", 0.5, 0.5, 0.5], ["Zn", "2h", 0.5, 0.5, 0.1115], ["Zn", "2h", 0.5, 0.5, 0.3049]]}}, "notes_on_the_results": {"notes": ["The magnetic order is undecided, since the lowest states are too close to rank with confidence. Only some starts reach its moments, and DFT often gives such a metal moments that the real one lacks, so this one's may not be real.", "It has no gap, as the valence and conduction bands overlap, by at least 0.29 eV.", "With spin–orbit coupling it has no gap, as the valence and conduction bands overlap by at least 0.25 eV. Without it there is none, as they overlap by at least 0.29 eV. The two overlaps come from different k-points, so a change in them needn't all be the coupling's."]}, "run_times": {"relaxation_and_ground_state": ["The learned potential PET-MAD, first guess at the structure, which DFT may not use (10 atoms): 8 s on 4 vCPUs (AMD EPYC).", "r²SCAN single point, 8 runs: from 9 s (10 atoms, 256 k-points, light settings) to 27 s (10 atoms, 256 k-points, spin-polarised, light settings) on 4 vCPUs (AMD EPYC), summing to 2.5 min.", "r²SCAN single point, 5 runs (20 atoms, spin-polarised): from 13 s (128 k-points, light settings) to 62 s (288 k-points) on 16 vCPUs (AMD EPYC), summing to 2.4 min.", "r²SCAN relaxation, 3 runs (288 k-points, spin-polarised): from 14 s (10 atoms, 4 steps) to 2.2 min (20 atoms, 5 steps) on 16 vCPUs (AMD EPYC), summing to 2.7 min.", "r²SCAN single point with band energies, 3 runs (20 atoms, 288 k-points, spin-polarised): from 65 s (bands at 42 k-points) to 85 s (bands at 158 k-points) on 16 vCPUs (AMD EPYC), summing to 3.7 min.", "r²SCAN single point with density of states, 2 runs (20 atoms, 72 k-points, 576-point k-mesh for the density of states, spin-polarised): 61 to 64 s each on 16 vCPUs (AMD EPYC).", "r²SCAN+SOC single point with density of states (20 atoms, 72 k-points, 576-point k-mesh for the density of states): 4.8 min on 16 vCPUs (AMD EPYC).", "r²SCAN+SOC single point with band energies (20 atoms, 72 k-points, bands at 15 k-points): 3.8 min on 16 vCPUs (AMD EPYC).", "Together these used 5.4 vCPU-hours."]}}